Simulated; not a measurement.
{"formula": "Cs2CrTiS4", "space_group": "Fddd", "property": "magnetic ground state among collinear orders", "method": {"name": "r²SCAN+rVV10", "program": "dft", "known_error": "On insulators without a U in our tests, it told rightly whether a magnet has a net moment or is an antiferromagnet in 124 of 135, missed measured ordered moments by 0.4 μB on average, and gave an order to 9 of 22 that really have none. Its competing phases and elements may have used any of our builds. Put on one zero, their energies agreed within 0.13 meV per atom in nine of ten, but about one magnetic run in fifty ended in another state."}, "notes": ["The moments are spins alone, and a site's is that within a sphere whose radius is about 0.4 of its atom's shortest bond.", "Without a U, the gap in r²SCAN+rVV10 of a compound with moments on an open d shell can be several times too narrow."], "caution": "Some of these results are doubtful; see the notes after them.", "values": {"magnetic_order": "ferromagnetic", "kind_of_order_is_decided_in_this_method": false, "net_moment_μB_per_formula_unit": 4.0, "magnetisation_T": 0.19, "site_moments_μB": {"Cr": 3.0, "Ti": 0.33}, "list_of_orders": [{"order": "spins opposed in none of the Cr–Cr pairs at 5.88 Å and half at 7.07 Å", "energy_meV_per_magnetic_atom": 0.0}, {"order": "parallel spins", "energy_meV_per_magnetic_atom": 0}, {"order": "spins opposed in none of the Cr–Cr pairs at 5.88 Å and all at 7.07 Å", "energy_meV_per_magnetic_atom": 1.2}, {"order": "spins opposed in all of the Cr–Cr pairs at 5.88 Å and 3/4 at 7.07 Å", "energy_meV_per_magnetic_atom": 8.3}]}, "structure": {"origin_choice": 2, "cell": {"a": 5.883, "b": 14.037, "c": 23.831}, "sites": [["Cs", "16g", 0.125, 0.125, 0.3], ["Cr", "8a", 0.125, 0.125, 0.125], ["Ti", "8b", 0.125, 0.125, 0.625], ["S", "32h", 0.1182, 0.2785, 0.8268]], "relaxed_in": "r²SCAN+rVV10", "starting_structure": "a calculated one from the Alexandria database"}, "ground_state": {"method": "r²SCAN+rVV10", "program": "dft", "energy_above_hull_meV_per_atom": 58}, "notes_on_the_results": {"notes": ["By their coarse meshes of k-points, the list's energies can be several meV off.", "The magnetic order is undecided, since the lowest states are too close to rank with confidence. One of them has opposed spins and no net moment, and the values are for another.", "This is the lowest state found from six collinear starts. The list's distances and energies, per Cr, are from rougher runs with fewer k-points, on the structure relaxed from parallel spins. With the full k-points, and relaxed only where that promised a gain, the best other state lies within 0.1 meV per Cr of it. The gap depends on the order: in r²SCAN+rVV10 and on the same k-points, another state, with opposed spins and no net moment, has a gap that is 0.11 eV wider. The list leaves out further states, from +8.8 up."]}}